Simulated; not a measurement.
{"formula": "C11H11IN4O", "space_group": "P-1", "property": "relaxed structure and formation energy", "method": {"name": "r²SCAN+rVV10", "program": "dft", "known_error": "On molecular and organic crystals with hydrogen in our tests, none with a Hubbard U, it put 14 formation energies 0.1 eV per atom below their measured enthalpies, and made volumes 5% too small, on average. Its competing phases and elements may have used any of our builds. Put on one zero, their energies agreed within 0.13 meV per atom in nine of ten, but about one magnetic run in fifty ended in another state."}, "notes": ["The values with spin–orbit coupling rest on a further run, with no atom moved. All the others leave it out.", "The hull is built from a list of measured and predicted phases of these elements, in the same method. Most of those were relaxed by a learned potential and then loosely by DFT, which in a few left the potential's cell as it was.", "The formation energy leaves out zero-point energy, which matters with so much hydrogen, and in our tests those of compounds rich in N–H bonds lay 0.06 to 0.19 eV per atom below their measured enthalpies.", "The cohesive energy is relative to free atoms, and not to free molecules.", "An organic compound can lie far above the hull and still keep, since its bonds change only over high barriers.", "The groups are judged by their atoms' distances, and leave out bonds to metals.", "A label such as C1 counts that element's sites, in the structure's order.", "The formation energy is relative to graphite, H₂ molecules, O₂ molecules, N₂ molecules and solid I₂.", "Our list of phases has no other structure of this formula, so none was compared.", "With spin–orbit coupling a gap in r²SCAN+rVV10 is usually too narrow, so it needn't be nearer the real one than the gap without."], "caution": "Some of these results are doubtful; see the notes after them.", "structure": {"cell": {"a": 7.292, "b": 8.341, "c": 10.163, "alpha": 98.25, "beta": 103.33, "gamma": 99.79}, "sites": [["C", "2i", 0.0854, 0.4108, 0.2039], ["C", "2i", 0.0947, 0.2214, 0.0056], ["C", "2i", 0.0966, 0.7741, 0.0585], ["C", "2i", 0.1054, 0.5849, 0.8591], ["C", "2i", 0.1691, 0.9307, 0.7204], ["C", "2i", 0.186, 0.3156, 0.1365], ["C", "2i", 0.1821, 0.872, 0.1932], ["C", "2i", 0.1971, 0.1176, 0.9354], ["C", "2i", 0.1824, 0.7463, 0.5367], ["C", "2i", 0.1964, 0.6757, 0.9901], ["C", "2i", 0.3826, 0.8015, 0.6386], ["H", "2i", 0.0692, 0.1483, 0.4482], ["H", "2i", 0.1579, 0.4834, 0.3057], ["H", "2i", 0.1166, 0.6182, 0.537], ["H", "2i", 0.1826, 0.5092, 0.8049], ["H", "2i", 0.1853, 0.7593, 0.4323], ["H", "2i", 0.3348, 0.3152, 0.1831], ["H", "2i", 0.3282, 0.8678, 0.2472], ["H", "2i", 0.3436, 0.6725, 0.0407], ["H", "2i", 0.4421, 0.6952, 0.664], ["H", "2i", 0.4332, 0.9415, 0.8519], ["H", "2i", 0.4837, 0.8816, 0.5993], ["O", "2i", 0.3616, 0.1021, 0.9842], ["N", "2i", 0.0744, 0.8596, 0.5926], ["N", "2i", 0.0896, 0.0292, 0.8034], ["N", "2i", 0.0969, 0.9651, 0.2606], ["N", "2i", 0.3407, 0.8953, 0.7577], ["I", "2i", 0.3782, 0.3181, 0.642]], "relaxed_in": "r²SCAN+rVV10", "before_relaxation": {"source": "a measured one from the Crystallography Open Database", "space_group": "P-1", "cell": {"a": 7.303, "b": 8.583, "c": 10.489, "alpha": 100.92, "beta": 103.27, "gamma": 98.88}, "sites": [["C", "2i", 0.0733, 0.4129, 0.1962], ["C", "2i", 0.0881, 0.2222, 0.0047], ["C", "2i", 0.0969, 0.7728, 0.0611], ["C", "2i", 0.1137, 0.5829, 0.8678], ["C", "2i", 0.173, 0.9286, 0.726], ["C", "2i", 0.1782, 0.317, 0.1343], ["C", "2i", 0.1797, 0.8699, 0.1963], ["C", "2i", 0.193, 0.1166, 0.9372], ["C", "2i", 0.1938, 0.7526, 0.5411], ["C", "2i", 0.2024, 0.6735, 0.9961], ["C", "2i", 0.3794, 0.7848, 0.6503], ["H", "2i", 0.045, 0.16, 0.433], ["H", "2i", 0.1295, 0.4761, 0.2831], ["H", "2i", 0.1313, 0.6389, 0.5176], ["H", "2i", 0.1803, 0.5173, 0.8229], ["H", "2i", 0.2162, 0.7837, 0.4609], ["H", "2i", 0.3041, 0.3156, 0.1773], ["H", "2i", 0.3039, 0.8636, 0.2392], ["H", "2i", 0.3277, 0.6699, 0.0389], ["H", "2i", 0.4052, 0.6855, 0.675], ["H", "2i", 0.412, 0.925, 0.829], ["H", "2i", 0.4869, 0.835, 0.6221], ["O", "2i", 0.3536, 0.1008, 0.9866], ["N", "2i", 0.0777, 0.8546, 0.6023], ["N", "2i", 0.0921, 0.0294, 0.8072], ["N", "2i", 0.0965, 0.964, 0.2618], ["N", "2i", 0.3432, 0.8962, 0.7625], ["I", "2i", 0.369, 0.3029, 0.6409]]}}, "values": {"formation_energy_eV_per_atom": -0.103, "energy_above_hull_meV_per_atom": 220, "cohesive_energy_eV_per_atom": 4.89, "band_gap_eV": 1.91, "gap_is_direct": false, "least_direct_gap_eV": 1.93, "density_g_per_cm3": 1.95, "volume_Å3_per_atom": 10.39, "magnetic_order": "none", "formation_energy_with_spin_orbit_eV_per_atom": -0.102, "band_gap_with_spin_orbit_eV": 1.71, "least_direct_gap_with_spin_orbit_eV": 1.71, "covalent_groups_of_non_metals_per_formula_unit": {"C11H11N4O": 1}, "dimensions_of_bonding": 0, "is_polar": false, "nearest_neighbours_Å": {"H–N": 1.01, "C–H": 1.08, "C–O": 1.22, "C–N": 1.29, "C–C": 1.38, "N–N": 1.38, "H–I": 2.65}, "neighbours": {"C1, C4, C6 and C10": "1 H at 1.08 to 1.09 Å and 2 C at 1.38 to 1.40 Å (C–C–C 119 to 121°)", "C2 and C3": "3 C at 1.39 to 1.45 Å", "C5": "3 N (2 at 1.32 and 1 at 1.38 Å)", "C7": "1 H at 1.09 Å, 1 N at 1.29 Å and 1 C at 1.43 Å (N–C–C 125°)", "C8": "1 O at 1.22 Å, 1 N at 1.41 Å and 1 C at 1.45 Å", "C9 and C11": "2 H at 1.09 Å (109° apart), 1 N at 1.46 to 1.47 Å and 1 C at 1.53 Å (N–C–C 102°)", "H1": "1 N at 1.02 Å, facing 1 I at 2.65 Å (N–H···I 144°)", "H2, H3, H4, H5, H6, H7, H8, H9 and H11": "1 C at 1.08 to 1.09 Å", "H10": "1 N at 1.01 Å, facing 1 O at 1.98 Å (N–H···O 119°)", "O": "1 C at 1.22 Å", "N1 and N4": "1 H at 1.01 to 1.02 Å and 2 C at 1.32 to 1.47 Å (C–N–C 109 to 110°)", "N2": "1 N at 1.38 Å and 2 C at 1.38 and 1.41 Å", "N3": "1 C at 1.29 Å and 1 N at 1.38 Å (C–N–N 117°)", "I": "1 H at 2.65 Å"}, "lowest_mixture_of_other_formulas": [{"formula": "C", "share_of_atoms": 0.357}, {"formula": "NH4I", "space_group": "P4/nmm", "share_of_atoms": 0.214, "formation_energy_eV_per_atom": -0.499, "structure_is_from": "the Materials Project"}, {"formula": "NH4CH2O2N", "space_group": "Ibam", "share_of_atoms": 0.196, "formation_energy_eV_per_atom": -0.731, "structure_is_from": "the Materials Project"}, {"formula": "NH3", "space_group": "P2_13", "share_of_atoms": 0.143, "formation_energy_eV_per_atom": -0.365, "structure_is_from": "the Materials Project"}, {"formula": "C3H6N6", "space_group": "P2_1/c", "share_of_atoms": 0.089, "formation_energy_eV_per_atom": -0.23}], "energy_above_that_mixture_meV_per_atom": 220}, "measured": ["The calculation began from the structure of COD 2007837 (Acta Crystallographica C, 1998, doi:10.1107/S010827019800701X)."], "notes_on_the_results": {"notes": ["DFT reaches this structure both by itself and after a learned potential has taken the relaxation's first steps. No distortion of lower symmetry was looked for, except any that an order of spins or orbitals brings, so the crystal may be unstable against one.", "Its volume ends 5% smaller than in the measured structure from which it began. The calculation leaves out thermal and zero-point expansion.", "The strongest bonds, judged by their lengths, form separate C₁₁H₁₁ON₄ groups and single I atoms, and the shortest contact between those is H–H at 2.00 Å. That joins two of one kind of part, and not parts of different kinds. Between atoms other than H it is O–O at 2.85 Å.", "No moments survive from a start with parallel spins.", "The band gap is indirect, from the zone-boundary point k = (0.5, −0.5, 0) to Γ. The least direct gap lies at Γ. Here k is in the reciprocal axes of the conventional cell.", "In our tests on crystals of molecules, so narrow a gap in r²SCAN+rVV10 was typically 25 to 40% narrower than HSE06's, which may itself be too narrow."]}, "run_times": {"relaxation_and_ground_state": ["The learned potential PET-MAD, first guess at the structure, which DFT may not use (56 atoms): 53 s on 4 vCPUs (AMD EPYC).", "r²SCAN+rVV10 single point, 3 runs (56 atoms): from 10 s (12 k-points) to 21 s (20 k-points, spin-polarised) on 16 vCPUs, summing to 44 s.", "r²SCAN+rVV10 relaxation, 3 runs (56 atoms): from 21 s (72 k-points, 2 steps) to 40 s (18 k-points, 16 steps) on 16 vCPUs, summing to 88 s.", "r²SCAN+rVV10 single point with band energies, 2 runs (56 atoms, 24 k-points): 16 s (bands at 29 k-points) and 18 s (bands at 81 k-points) on 16 vCPUs.", "r²SCAN+rVV10+SOC single point with band energies, 2 runs (56 atoms, 12 k-points): 17 s (bands at 13 k-points) and 30 s (with a search for the band edges over many further k-points) on 16 vCPUs.", "Together these used 60 vCPU-minutes."]}}